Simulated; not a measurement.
{"formula": "AgSbTeSe", "space_group": "Cm", "property": "band gap", "method": {"name": "HSE06, without phonons or spin–orbit coupling, but for the values that name the coupling", "program": "dft", "known_error": "In our tests on 80 compounds of Cu or Ag, HSE06 missed the measured gap by 0.35 eV on average, and was usually too narrow."}, "notes": ["The change that spin–orbit coupling makes to the gap is from HSE06 made self-consistent with it.", "Coordinates of k are in the reciprocal axes of the conventional cell.", "The remaining notes are on the crystal's structure and ground state.", "r²SCAN+rVV10 puts Cu's and Ag's filled d levels too high, so such a compound's gap is typically 0.6 to 1.1 eV too narrow, and can close."], "caution": "Some of these results are doubtful; see the notes after them.", "values": {"band_gap_eV": 0.12, "gap_type": "direct", "valence_top_at": "zone-boundary point k = (0.5, 0.5, −0.5)", "conduction_bottom_at": "zone-boundary point k = (0.5, 0.5, −0.5)", "least_direct_gap_eV": 0.12, "band_gap_with_spin_orbit_eV": 0.0}, "structure": {"cell": {"a": 6.103, "b": 6.004, "c": 5.957, "beta": 90.73}, "sites": [["Ag", "2a", 0, 0, 0], ["Sb", "2a", 0.4381, 0, 0.4633], ["Te", "2a", 0.909, 0, 0.5341], ["Se", "2a", 0.4416, 0, 0.0413]], "relaxed_in": "r²SCAN+rVV10", "starting_structure": "a calculated one from the Alexandria database"}, "ground_state": {"method": "r²SCAN+rVV10", "program": "dft", "energy_above_hull_meV_per_atom": 80, "band_gap_eV": 0.0, "band_gap_with_spin_orbit_eV": 0.0, "magnetic_order": "none"}, "notes_on_the_results": {"notes": ["With the coupling, any gap is under 0.05 eV.", "The remaining notes are on the crystal's structure and ground state.", "Another structure of this formula, one from the Materials Project in space group P4/mmm, lies 5 meV per atom below the crystal."]}, "run_times": {"this_property": ["HSE06 single point with band energies, 3 runs (4 atoms, 175 k-points): from 19 s to 31 s (both of those: bands at 7 k-points) on 16 vCPUs (AMD EPYC), summing to 72 s.", "HSE06 single point (4 atoms, 175 k-points): 17 s on 16 vCPUs (AMD EPYC).", "HSE06+SOC single point with band energies, 7 runs (4 atoms, 175 k-points): from 2.5 min (bands at 4 k-points) to 3.5 min (bands at 15 k-points) on 16 vCPUs (AMD EPYC), summing to 22 min.", "Together these used 6.2 vCPU-hours."]}}